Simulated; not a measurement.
{"formula": "Sc6Ga5Al", "space_group": "Immm", "property": "optical response and colour of a metal", "method": {"name": "r²SCAN", "program": "dft", "known_error": "In our tests on 21 metals, its reflectance near 633 nm missed the measured one by 4 percentage points in the median, but by 19 to 28 in copper, TiN and AuAl₂, and in an earlier test by 38 in VN."}, "notes": ["The spectrum is that of independent particles, without local fields or spin–orbit coupling. The free electrons' damping isn't calculated, but taken as 0.1 eV. The transitions between bands are smeared by 0.1 eV, and their lifetimes, which would smooth peaks and dips, are left out.", "A reflectance is a flat surface's at normal incidence, and the colour is that of its mirror reflection in daylight. They and ε are means over polarisations. The film is free-standing and has that mean ε, and the sunlight is AM1.5G. The sphere is far smaller than the wavelength, and a value for a range is a mean over photon energy.", "The lowest plasmon is taken as the first energy at which ε₁ rises through zero with an ε₂ under 2, or under 5 if that zero is sharp. The strongest peak of energy loss can lie far higher. Over 8 eV ε₁ often grazes zero, so the plasmon can be many eV wide, and another zero could have counted. Its energy hasn't been tested against measurement."], "values": {"unscreened_plasma_energy_of_free_electrons_eV": 3.61, "least_unscreened_plasma_energy_over_polarisations_eV": 3.47, "polarisation_of_plasmon_and_onset": "none, as they are those of the mean ε", "lowest_plasmon_eV": 14.41, "interband_onset_eV": null, "reflectance_percent": {"450 nm": 56, "550 nm": 58, "633 nm": 60, "650 nm": 60}, "permittivity_at_633_nm": {"ε1": -1.6, "ε2": 28}, "interband_ε2": {"0.5 eV": 13, "0.75 eV": 16, "1 eV": 23, "1.25 eV": 40, "1.5 eV": 39, "2 eV": 27, "3 eV": 16, "5 eV": 8.1}, "plasmonic_quality_−ε1/ε2_at_633_nm": 0.06, "colour_CIELAB": {"L*": 81, "a*": 1, "b*": 2, "C*": 2}, "sunlight_absorbed_by_an_opaque_piece_percent": 42, "daylight_through_a_10_nm_film_percent": 18, "width_of_hyperbolic_range_eV": 0.0, "absorption_of_a_small_sphere_in_water_um2_per_um3": {"400 to 700 nm": 13, "700 to 1350 nm": 3.2}, "mean_interband_ε2_from_800_to_2500_nm": 27}, "structure": {"cell": {"a": 4.725, "b": 6.703, "c": 14.186}, "sites": [["Sc", "4g", 0, 0.2444, 0], ["Sc", "8l", 0, 0.2526, 0.3312], ["Ga", "2b", 0, 0.5, 0.5], ["Ga", "4i", 0, 0, 0.1672], ["Ga", "4j", 0.5, 0, 0.3382], ["Al", "2c", 0.5, 0.5, 0]], "relaxed_in": "r²SCAN", "starting_structure": "a calculated one from the Alexandria database"}, "ground_state": {"method": "r²SCAN", "program": "dft", "energy_above_hull_meV_per_atom": 58, "magnetic_order": "none"}, "notes_on_the_results": {"notes": ["The free electrons' plasma energy is 3.61 eV (3.7 along a, 3.7 along b and 3.5 along c). The mean ε₁ first rises through zero at 0.59 eV, but with an ε₂ of 21 that is too damped to count as a plasmon. The lowest zero that is sharp, or has little loss, is the plasmon at 14.41 eV.", "Up to 8 eV, the mean ε₂ of the transitions between bands has local peaks of 44 at 1.4 eV and 12 at 5.9 eV. It is already over 1 at 0.3 eV, the lowest energy that is looked at, so no onset is given. A clear window, in which it stays under 1 just above the plasmon, is looked for only where the plasmon lies under 5 eV.", "Between 0.5 and 5 eV, a small sphere of it in water absorbs with its most prominent peak at 4.52 eV, where its cross-section for each volume is 65 μm² per μm³ and ε is −1.6 + 6.8i. The sphere's plasmon needs ε₁ near −3.5 and a small ε₂.", "From 5.38 eV to 5.54 eV, ε₁ is negative for one polarisation and positive for another. But to count as hyperbolic it has to be larger in size than ε₂ in both, and no such range is 0.05 eV wide. Within that stretch it comes nearest at 5.46 eV, where ε is 0.20 + 8.3i along a, −0.20 + 8.5i along b and −0.20 + 8.2i along c."]}, "run_times": {"this_property": ["r²SCAN single point with independent-particle optics (12 atoms, 243 k-points, 165 bands, k·p interpolation between the k-points): 2.9 min on 4 vCPUs (AMD EPYC)."]}}